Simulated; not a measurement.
{"formula": "SrCaAuBi", "space_group": "F-43m", "property": "infrared spectrum", "method": {"name": "r²SCAN+rVV10, from the harmonic vibrations at Γ and the Born charges, with the response to a field in r²SCAN", "program": "dft", "known_error": "In our tests of r²SCAN on 200 measured infrared and Raman lines of 41 crystals, half of the frequencies were within 1.6% and nine in ten within 7%, soft ones worst, but no intensity was compared with a measurement."}, "notes": ["By symmetry, the optical modes are 3T2, seen in both Raman and infrared spectra.", "Only a few kinds of bond are examined in naming a mode's motion, so it may also stretch others.", "The lines are at their harmonic, transverse frequencies. Stability away from Γ wasn't calculated. Intensities are areas, averaged over directions and for a mole of the formula as it's written. A relative one has the largest as 100. Only the main shares of the kinetic energy are given.", "The remaining notes are on the crystal's structure and ground state.", "The ground state's two gaps alone don't show whether spin–orbit coupling has inverted the bands.", "Without spin–orbit coupling, the gap in r²SCAN+rVV10 of a compound of Pb, Bi or Po can be far wider than the real one, as it is in PbTe and Bi₂Te₃.", "With spin–orbit coupling a gap in r²SCAN+rVV10 is usually too narrow, unless the bands are inverted, so it needn't be nearer the real one than the gap without."], "caution": "Some of these results are doubtful; see the notes after them.", "structure": {"cell": {"a": 7.726}, "sites": [["Sr", "4a", 0, 0, 0], ["Ca", "4b", 0.5, 0.5, 0.5], ["Au", "4c", 0.25, 0.25, 0.25], ["Bi", "4d", 0.75, 0.75, 0.75]], "relaxed_in": "r²SCAN+rVV10", "starting_structure": "a calculated one from the Alexandria database"}, "values": {"infrared_active_lines": 3, "strongest_line_cm-1": 114, "its_intensity_km_per_mol": 948, "total_intensity_km_per_mol": 1179, "highest_polar_longitudinal_frequency_cm-1": 157, "lines": [{"frequency_cm-1": 40, "symmetry": "T2", "relative_intensity": 0, "raman_active": true, "kinetic_energy": "Au 63%, Bi 27%"}, {"frequency_cm-1": 114, "symmetry": "T2", "relative_intensity": 100, "raman_active": true, "kinetic_energy": "Sr 55%, Bi 33%", "motion": "stretches Sr–Bi"}, {"frequency_cm-1": 150, "symmetry": "T2", "relative_intensity": 24, "raman_active": true, "kinetic_energy": "Ca 76%, Sr 23%", "motion": "stretches Ca–Bi"}]}, "ground_state": {"method": "r²SCAN+rVV10", "program": "dft", "energy_above_hull_meV_per_atom": 54, "magnetic_order": "none"}, "notes_on_the_results": {"notes": ["The Born charges, as means over directions and each element's atoms, are 2.77 for Sr, 2.85 for Ca, −0.85 for Au and −4.77 for Bi. A flat surface's strongest phonon polariton, at which the permittivity is −1, lies at 156 cm⁻¹, and most of its motion is that of lines of higher frequency than the one at 114 cm⁻¹.", "Spin–orbit coupling more than halves the gap in r²SCAN+rVV10, so these values, which leave it out, may be far off."]}, "run_times": {"this_property": ["r²SCAN+rVV10 finite-difference Γ-point phonons with their ground state (4 atoms, 7×7×7 k-mesh): 16 s on 16 vCPUs (AMD EPYC).", "r²SCAN DFPT permittivity and Born charges with their ground state (4 atoms, 7×7×7 k-mesh, 11×11×11 k-mesh for the density and further k-points of its own for the field's response): 2.1 min on 4 vCPUs (AMD EPYC).", "Together these used 13 vCPU-minutes."]}}